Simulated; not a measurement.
{"formula": "Li3Pt2As", "space_group": "I4_1/amd", "property": "optical response and colour of a metal", "method": {"name": "r²SCAN", "program": "dft", "known_error": "In our tests on 21 metals, its reflectance near 633 nm missed the measured one by 4 percentage points in the median, but by 19 to 28 in copper, TiN and AuAl₂, and in an earlier test by 38 in VN."}, "notes": ["The spectrum is that of independent particles, without local fields or spin–orbit coupling. The free electrons' damping isn't calculated, but taken as 0.1 eV. The transitions between bands are smeared by 0.1 eV, and their lifetimes, which would smooth peaks and dips, are left out.", "A reflectance is a flat surface's at normal incidence, and the colour is that of its mirror reflection in daylight. They and ε are means over polarisations. The film is free-standing and has that mean ε, and the sunlight is AM1.5G. The sphere is far smaller than the wavelength, and a value for a range is a mean over photon energy. The dip is the lowest clear local minimum from 390 to 750 nm, and its place is only rough.", "The lowest plasmon is taken as the first energy at which ε₁ rises through zero with an ε₂ under 2, or under 5 if that zero is sharp. The strongest peak of energy loss can lie far higher. Over 8 eV ε₁ often grazes zero, so the plasmon can be many eV wide, and another zero could have counted. Its energy hasn't been tested against measurement."], "values": {"unscreened_plasma_energy_of_free_electrons_eV": 3.94, "least_unscreened_plasma_energy_over_polarisations_eV": 3.24, "polarisation_of_plasmon_and_onset": "across c", "lowest_plasmon_eV": 12.86, "interband_onset_eV": null, "reflectance_percent": {"450 nm": 54, "550 nm": 53, "633 nm": 51, "650 nm": 51}, "permittivity_at_633_nm": {"ε1": -0.85, "ε2": 22}, "dip_in_reflectance": {"wavelength_nm": 650, "reflectance_percent": 51}, "interband_ε2": {"0.5 eV": 44, "0.75 eV": 29, "1 eV": 32, "1.25 eV": 22, "1.5 eV": 31, "2 eV": 22, "3 eV": 12, "5 eV": 5.5}, "plasmonic_quality_−ε1/ε2_at_633_nm": 0.04, "colour_CIELAB": {"L*": 78, "a*": -1, "b*": -1, "C*": 2}, "sunlight_absorbed_by_an_opaque_piece_percent": 43, "daylight_through_a_10_nm_film_percent": 23, "width_of_hyperbolic_range_eV": 0.0, "absorption_of_a_small_sphere_in_water_um2_per_um3": {"400 to 700 nm": 14, "700 to 1350 nm": 6.2}, "mean_interband_ε2_from_800_to_2500_nm": 30}, "structure": {"origin_choice": 2, "cell": {"a": 3.917, "c": 21.072}, "sites": [["Li", "4a", 0, 0.75, 0.125], ["Li", "8e", 0, 0.25, 0.0401], ["Pt", "8e", 0, 0.25, 0.2046], ["As", "4b", 0, 0.25, 0.375]], "relaxed_in": "r²SCAN", "starting_structure": "a guess, made by putting other elements into another crystal's structure, and relaxing or resizing it with learned potentials"}, "ground_state": {"method": "r²SCAN", "program": "dft", "energy_above_hull_meV_per_atom": 0, "magnetic_order": "none"}, "notes_on_the_results": {"notes": ["The free electrons' plasma energy is 3.94 eV (4.2 across c and 3.2 along c). The plasmon is given for light polarised across c, where the crystal conducts best. That polarisation's ε₁ first rises through zero at 1.31 eV, but with an ε₂ of 14 that is too damped to count as a plasmon. The lowest zero that is sharp, or has little loss, is the plasmon at 12.86 eV.", "Up to 8 eV, the mean ε₂ of the transitions between bands has a local peak of 32 at 1.6 eV. For light polarised across c, the ε₂ of the transitions between bands is already over 1 at 0.3 eV, the lowest energy that is looked at, so no onset is given. A clear window, in which it stays under 1 just above the plasmon, is looked for only where the plasmon lies under 5 eV.", "At 633 nm, by axis, ε is 3.9 + 14i across c and −10 + 38i along c. Depending on the polarisation, it reflects 43% across c and 68% along c, a contrast of 25 points.", "Between 0.5 and 5 eV, a small sphere of it in water absorbs with its most prominent peak at 1.28 eV, where its cross-section for each volume is 7.5 μm² per μm³ and ε is −1.6 + 14i for the polarisation that absorbs most. By 5 eV that cross-section has risen further, to 90. The sphere's plasmon needs ε₁ near −3.5 and a small ε₂.", "From 1.70 eV to 3.14 eV, ε₁ is negative for one polarisation and positive for another, and that is the widest of several such stretches. But to count as hyperbolic it has to be larger in size than ε₂ in both, and no such range is 0.05 eV wide. Within that stretch it comes nearest at 2.32 eV, where ε is 4.4 + 15i across c and −16 + 25i along c."]}, "run_times": {"this_property": ["r²SCAN single point with independent-particle optics (12 atoms, 400 k-points, 100-point k-mesh for the optics, 132 bands, k·p interpolation between the k-points): 29 s on 4 vCPUs (AMD EPYC)."]}}